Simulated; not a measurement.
{"formula": "KLiAg2Cl4", "space_group": "I222", "property": "spin–orbit splittings at the band edges", "method": {"name": "r²SCAN with spin–orbit coupling", "program": "dft", "known_error": "In our tests on 11 semiconductors with no atom heavier than tellurium, r²SCAN's split-off energies were typically 5% under the measured ones (in Carrier and Wei, arXiv:cond-mat/0403409), while its gaps are usually too narrow, and its spin splittings have had only one test against measurement (Sakano et al., arXiv:1205.3005)."}, "notes": ["The bands, and so the gap, were made self-consistent with spin–orbit coupling, with no atom moved.", "Coordinates of k are in the reciprocal axes of the conventional cell.", "The remaining notes are on the crystal's structure and ground state.", "r²SCAN+rVV10 puts Cu's and Ag's filled d levels too high, so such a compound's gap is typically 1 to 2 eV too narrow, and can close."], "values": {"r²SCAN_gap_without_the_coupling_eV": 1.87, "r²SCAN_gap_with_the_coupling_eV": 1.86, "valence_top_at": "zone-boundary point k = (0, 0, 1)", "conduction_bottom_at": "Γ", "valence_spin_splitting_meV": 0, "valence_spin_splitting_coefficient_α_eV_Å": 0.07, "conduction_spin_splitting_meV": 0, "conduction_spin_splitting_coefficient_α_eV_Å": "under 0.05"}, "structure": {"cell": {"a": 6.857, "b": 7.061, "c": 7.634}, "sites": [["K", "2a", 0, 0, 0], ["Li", "2c", 0, 0, 0.5], ["Ag", "4j", 0, 0.5, 0.1913], ["Cl", "8k", 0.2042, 0.2024, 0.341]], "relaxed_in": "r²SCAN+rVV10", "starting_structure": "a calculated one from the Alexandria database"}, "ground_state": {"method": "r²SCAN+rVV10", "program": "dft", "energy_above_hull_meV_per_atom": 24, "magnetic_order": "none"}, "notes_on_the_results": {"notes": ["Without the coupling, neither edge is a threefold level that lies clear of the other bands, so no split-off energy is given.", "Spins at the valence edge: the band's two branches lie within 1 meV of each other. Near the zone-boundary point k = (0, 0, 1) they part by 2αk, with a linear coefficient α of 0.07 eV Å along [0 1 0], under 0.05 along [0 0 1], and next to nothing at right angles to both. The spins turn the opposite way to k as k goes round the point, in Dresselhaus's pattern. Their component along any one axis makes up at most 88% of their squared length, with each direction of k weighted by its splitting squared. Rashba's pattern makes up 0% of the spins' squared length, with the same weights.", "Spins at the conduction edge: the band's two branches lie within 1 meV of each other. Near Γ they have no splitting that is linear in k, or one with a coefficient under 0.05 eV Å. The fit gives about 0.030, which is too small to be resolved here."]}, "run_times": {"this_property": ["r²SCAN single point, 2 runs (8 atoms): 8 s (4×4×4 k-mesh) and 20 s (6×6×6 k-mesh) on 4 vCPUs (Intel Xeon).", "r²SCAN single point with band energies, 2 runs (8 atoms, 4×4×4 k-mesh): 10 s (bands at 16 k-points) and 11 s (bands at 70 k-points) on 4 vCPUs (Intel Xeon).", "r²SCAN+SOC single point with band energies (8 atoms, 4×4×4 k-mesh, with a search for the band edges over many further k-points): 17 s on 16 vCPUs (AMD EPYC).", "Together these used 7.8 vCPU-minutes."]}}